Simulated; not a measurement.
{"formula": "BaY2Te4", "space_group": "Pnma", "property": "effective masses", "method": {"name": "r²SCAN+rVV10 without spin–orbit coupling or phonons, as the bare bands' conductivity masses, averaged over each edge's carriers at 300 K", "program": "The DFT code and BoltzTraP2 26.3.1", "known_error": "In our tests against HSE06 with spin–orbit coupling, r²SCAN's mean masses were 8% off for the electrons of 12 semiconductors and 13% off for the holes of nine, which were mostly too light."}, "notes": ["A carrier's mass is the harmonic mean over directions.", "The distance to the next band is the least at one k-point, among the states within 0.1 eV of the edge.", "Spin–orbit coupling on its heavy atoms can change the masses markedly.", "The remaining notes are on the crystal's structure and ground state.", "Without spin–orbit coupling, a narrow gap in r²SCAN+rVV10 of a compound of Sb, Te, Hg or Tl can be too wide as well as too narrow.", "With spin–orbit coupling a gap in r²SCAN+rVV10 is usually too narrow, so it needn't be nearer the real one than the gap without."], "caution": "The crystal's structure or ground state is in some doubt; see the notes after the results.", "structure": {"cell": {"a": 13.708, "b": 4.458, "c": 16.193}, "sites": [["Ba", "4c", 0.2385, 0.25, 0.1695], ["Y", "4c", 0.059, 0.25, 0.3906], ["Y", "4c", 0.0815, 0.25, 0.9036], ["Te", "4c", 0.0914, 0.25, 0.5765], ["Te", "4c", 0.2956, 0.25, 0.8387], ["Te", "4c", 0.3723, 0.25, 0.5292], ["Te", "4c", 0.4726, 0.25, 0.284]], "relaxed_in": "r²SCAN+rVV10", "starting_structure": "a measured one from the Crystallography Open Database"}, "values": {"electron_mass_mₑ": 0.46, "electron_masses_by_direction_mₑ": {"along b": 0.25, "along c": 0.64, "along a": 1.1}, "electron_density_of_states_mass_mₑ": 0.54, "effective_density_of_conduction_states_at_300_K_per_cm3": 1e+19, "conduction_bottom_at": "Γ", "distance_to_the_next_conduction_band_eV": 0.21, "hole_mass_mₑ": 0.53, "hole_masses_by_direction_mₑ": {"along a": 0.25, "along c": 0.95, "along b": 1.6}, "hole_density_of_states_mass_mₑ": 0.82, "effective_density_of_valence_states_at_300_K_per_cm3": 1.9e+19, "valence_top_at": "Γ", "distance_to_the_next_valence_band_eV": 0.13}, "ground_state": {"method": "r²SCAN+rVV10", "program": "dft", "energy_above_hull_meV_per_atom": 0, "magnetic_order": "none"}, "notes_on_the_results": {"notes": ["The remaining notes are on the crystal's structure and ground state.", "The ground state's band edges weren't searched for again with spin–orbit coupling, so its gap with that may be too wide."]}, "run_times": {"this_property": ["r²SCAN+rVV10 single point with band energies, 6 runs (28 atoms, 12 k-points): from 23 s (bands at 20 k-points) to 3.0 min (bands at 320 k-points) on 16 vCPUs (AMD EPYC), summing to 11 min.", "r²SCAN+rVV10 single point with band energies (28 atoms, 12 k-points, bands at 1 k-point): 28 s on 4 vCPUs (AMD EPYC).", "BoltzTraP2, band interpolation and Boltzmann transport (28 atoms, 10 bands, 480 irreducible k-points): 13 s on 4 vCPUs (AMD EPYC).", "Together these used 2.9 vCPU-hours."]}}